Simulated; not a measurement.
{"formula": "Li2MgRuO4", "space_group": "P2/m", "property": "magnetic ground state among collinear orders", "method": {"name": "r²SCAN", "program": "dft", "known_error": "On insulators without a U in our tests, it told rightly whether a magnet has a net moment or is an antiferromagnet in 124 of 135, missed measured ordered moments by 0.4 μB on average, and gave an order to 9 of 22 that really have none. Its competing phases and elements may have used any of our builds. Put on one zero, their energies agreed within 0.13 meV per atom in nine of ten, but about one magnetic run in fifty ended in another state."}, "notes": ["The moments are spins alone, and a site's is that within a sphere whose radius is about 0.4 of its atom's shortest bond. That holds only a third to three quarters of a 4d or 5d ion's spin.", "A label such as O1 counts that element's sites, in the structure's order."], "caution": "Some of these results are doubtful; see the notes after them.", "structure": {"cell": {"a": 5.048, "b": 3.038, "c": 5.069, "beta": 108.38}, "sites": [["Li", "1a", 0, 0, 0], ["Li", "1f", 0, 0.5, 0.5], ["Mg", "1e", 0.5, 0.5, 0], ["Ru", "1g", 0.5, 0, 0.5], ["O", "2m", 0.2721, 0, 0.7487], ["O", "2n", 0.2679, 0.5, 0.2671]], "relaxed_in": "r²SCAN", "starting_structure": "a calculated one, made by putting other elements into a structure from the Materials Project or the Crystallography Open Database and relaxing it with the learned potential PET-OMat"}, "values": {"magnetic_order": "antiferromagnetic", "kind_of_order_is_decided_in_this_method": true, "net_moment_μB_per_formula_unit": 0.0, "site_moments_μB": {"Ru": [1.12, -1.12], "O1": [0.15, -0.15]}, "list_of_orders": [{"order": "the ground state's order (spins opposed in all of the Ru–Ru pairs at 3.04 Å, none at 5.05 Å and none at 5.08 Å)", "energy_meV_per_magnetic_atom": -19.4}, {"order": "spins opposed in all of the Ru–Ru pairs at 3.04 Å, none at 5.05 Å and all at 5.08 Å", "energy_meV_per_magnetic_atom": -18.8}, {"order": "spins opposed in all of the Ru–Ru pairs at 3.04 Å, all at 5.05 Å and none at 5.08 Å", "energy_meV_per_magnetic_atom": -17.4}, {"order": "spins opposed in all of the Ru–Ru pairs at 3.04 Å, all at 5.05 Å and all at 5.08 Å", "energy_meV_per_magnetic_atom": -16.7}, {"order": "parallel spins", "energy_meV_per_magnetic_atom": 0}]}, "ground_state": {"method": "r²SCAN", "program": "dft", "energy_above_hull_meV_per_atom": 16}, "notes_on_the_results": {"notes": ["By their coarse meshes of k-points, the list's energies can be several meV off.", "Spins are opposed in all of the Ru–Ru pairs at 3.04 Å. The spins form alternating (010) layers, 3.0 Å apart.", "This is the lowest state found from ten collinear starts. The list's distances and energies, per Ru, are from rougher runs with fewer k-points, on the structure relaxed from parallel spins. With the two compared states relaxed and with the full k-points, this state lies 19.9 meV per Ru below parallel spins. The list leaves out further states, from −15.4 up.", "Without a U, the gap in r²SCAN of a compound with moments on an open d shell can be several times too narrow.", "The ground state leaves out spin–orbit coupling, which is strong on Ru, and can change or remove the moments, and with them the order and any gap."]}}